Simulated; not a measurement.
{"formula": "C18H14F4I2N4", "space_group": "C2/m", "property": "orbital make-up of the electronic states", "method": {"name": "r²SCAN+rVV10, with Löwdin's projections of the states", "program": "our DFT code", "known_error": "In our tests on 61 crystals, our DFT code and VASP agreed within 0.05 eV on a centre and 1 point on a share nine times in ten, but another choice of orbitals often changes a share by 10 to 60% of itself, and typically moves a centre by 0.1 eV, or by 0.3 for an early metal's d and 0.7 for a metal's p."}, "notes": ["Our DFT code projects the states on free atoms' orbitals, made orthogonal by Löwdin's method, and our own script averages over energy, so counts and shares are approximate.", "A shell's centre is the mean energy of the middle 80% of its filled states, over all its element's atoms, and its marks are the means around their 10% and 90% points. Its count includes its share of the bonds, so a formally empty shell has one too.", "What a shell has below the lowest energy that is counted, as in the 2s bands of N, O and F, is left out, so its count can be short.", "Energies are from the valence-band top, and states are counted down to −12 eV. A shell may have gaps between its marks, so its centre is a mean and needn't be a level. Weight in a distant band can pull a mark far out, and the centre too.", "The shares of the highest filled and the lowest empty state are means over any states that are degenerate with them. Those within 0.3 eV can differ, since a flatter band nearby can outweigh that state.", "The rest of the states lies in shells that aren't named, such as most elements' outer s, or in no orbital, as between the atoms.", "These states are calculated without spin–orbit coupling, which would split I 5p.", "The remaining notes are on the crystal's structure and ground state.", "In a crystal of molecules, the gap in r²SCAN+rVV10 was typically 35 to 45% narrower than by G₀W₀ in our tests."], "values": {"filled_shells": {"C 2p": {"electrons_per_atom": 2.6, "centre_eV": -5.28, "lower_mark_eV": -9.3, "upper_mark_eV": -1.6}, "H 1s": {"electrons_per_atom": 0.6, "centre_eV": -5.09, "lower_mark_eV": -8.4, "upper_mark_eV": -3.1}, "N 2p": {"electrons_per_atom": 3.6, "centre_eV": -3.59, "lower_mark_eV": -9.2, "upper_mark_eV": -0.6}, "I 5p": {"electrons_per_atom": 4.8, "centre_eV": -1.89, "lower_mark_eV": -4.9, "upper_mark_eV": -0.5}, "F 2p": {"electrons_per_atom": 5.2, "centre_eV": -6.84, "lower_mark_eV": -10.0, "upper_mark_eV": -4.0}}, "shares_within_0.3_eV_of_the_valence_band_top_percent": {"N 2p": 48, "I 5p": 28, "C 2p": 15, "the rest": 9}, "shares_within_0.3_eV_of_the_conduction_band_bottom_percent": {"C 2p": 64, "N 2p": 30, "H 1s": 1, "the rest": 4}, "shares_of_the_highest_filled_state_percent": {"I 5p": 48, "N 2p": 32, "C 2p": 13, "F 2p": 1, "the rest": 6}, "shares_of_the_lowest_empty_state_percent": {"C 2p": 64, "N 2p": 31, "the rest": 4}}, "structure": {"cell": {"a": 14.158, "b": 15.299, "c": 4.212, "beta": 101.19}, "sites": [["C", "4g", 0, 0.0927, 0], ["C", "4i", 0.2978, 0, 0.3255], ["C", "4i", 0.4553, 0, 0.0709], ["C", "8j", 0.0665, 0.0453, 0.8672], ["C", "8j", 0.1602, 0.422, 0.7435], ["C", "8j", 0.2015, 0.3368, 0.6674], ["H", "4i", 0.2341, 0, 0.4318], ["H", "8j", 0.1682, 0.3177, 0.4205], ["H", "8j", 0.186, 0.2852, 0.8279], ["H", "8j", 0.2789, 0.3418, 0.6788], ["N", "8j", 0.0808, 0.4221, 0.8725], ["I", "4g", 0, 0.229, 0], ["F", "8j", 0.1321, 0.0867, 0.7319]], "relaxed_in": "r²SCAN+rVV10", "starting_structure": "a measured one from the Crystallography Open Database"}, "ground_state": {"method": "r²SCAN+rVV10", "program": "our DFT code", "energy_above_hull_meV_per_atom": 336, "magnetic_order": "none"}, "notes_on_the_results": {"notes": ["The remaining notes are on the crystal's structure and ground state.", "Its volume ends 9% smaller and its cell's c ends 8% shorter than in the measured structure from which it began. The calculation leaves out thermal and zero-point expansion."]}, "run_times": {"this_property": ["Our DFT code, r²SCAN+rVV10 single point with density of states (42 atoms, 54 k-points, 504-point k-mesh for the density of states): 98 s on 16 vCPUs (Intel Xeon)."]}}